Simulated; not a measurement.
{"formula": "Nb3Mo4Cr", "space_group": "P4/mmm", "property": "plasma frequency and Fermi velocity", "method": {"name": "r²SCAN", "program": "The DFT code and BoltzTraP2 26.3.1", "known_error": "In our tests on 28 metals, its plasma frequencies missed the measured ones by 13% in the median and were mostly too high, most of all in the magnets Fe and FeSn, at 1.7 and 2.6 times the measured."}, "notes": ["BoltzTraP2 interpolated the bands from 396 irreducible k-points. The sums over the Fermi surface are at 300 K, without spin–orbit coupling. The plasma frequency is Drude's, unscreened. All electrons are taken to have one mean free path λ, which isn't calculated. Correlations that make electrons heavier are left out.", "The remaining notes are on the crystal's structure and ground state.", "r²SCAN puts the magnetic metals Cr, Fe and Co too low in energy beside many of their compounds, so one that has been made can seem unstable, most of all where that element is among its competing phases."], "structure": {"cell": {"a": 3.168, "c": 12.699}, "sites": [["Nb", "1a", 0, 0, 0], ["Nb", "2g", 0, 0, 0.2555], ["Mo", "2h", 0.5, 0.5, 0.1291], ["Mo", "2h", 0.5, 0.5, 0.3855], ["Cr", "1b", 0, 0, 0.5]], "relaxed_in": "r²SCAN", "starting_structure": "a calculated one from the Alexandria database"}, "values": {"plasma_frequency_eV": 6.58, "rms_fermi_velocity_1e5_m_per_s": 7.15, "resistivity_times_mean_free_path_1e-16_ohm_m2": 8.81, "lowest_plasma_frequency_eV": 5.59, "highest_plasma_frequency_eV": 7.02, "resistivity_times_mean_free_path_along_best_axis_1e-16_ohm_m2": 7.84, "resistivity_times_mean_free_path_along_worst_axis_1e-16_ohm_m2": 11.7}, "ground_state": {"method": "r²SCAN", "program": "dft", "energy_above_hull_meV_per_atom": 103, "magnetic_order": "none"}, "notes_on_the_results": {"notes": ["The plasma frequency is 7.02 eV in the ab plane and 5.59 along c, with a root mean square of 6.58. On their own k-mesh, these sums have 0.52 states per eV and atom at the Fermi level.", "The resistivity times λ is 7.84 × 10⁻¹⁶ Ω m² in the ab plane and 11.7 along c, with a harmonic mean of 8.81."]}, "run_times": {"this_property": ["r²SCAN single point with band energies, 2 runs (8 atoms, 324 k-points): 22 s (bands at 77 k-points) and 28 s (bands at 180 k-points) on 4 vCPUs (AMD EPYC).", "r²SCAN single point with band energies, 3 runs (8 atoms, 324 k-points): from 8 s to 10 s (both of those: bands at 320 k-points) on 16 vCPUs (AMD EPYC), summing to 28 s.", "BoltzTraP2, band interpolation and Boltzmann transport, 3 runs (8 atoms): from 9 s (9 bands, 77 irreducible k-points) to 12 s (8 bands, 180 irreducible k-points) on 4 vCPUs (Intel Xeon), summing to 32 s.", "Together these used 13 vCPU-minutes."]}}